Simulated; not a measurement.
{"formula": "SrFe3Cl12", "space_group": "R3c", "property": "electric field gradients and quadrupole couplings", "method": {"name": "r²SCAN+U+rVV10 (U = 2.5 eV on Fe)", "program": "dft", "known_error": "In our tests on 74 crystals, none a known magnet or with a U, 83 quadrupole couplings lay typically 10% from the measured ones, but small ones can be far off, and in four salts with nearly degenerate d orbitals Fe's Mössbauer splittings were mostly 1.6 to 3 times too large."}, "notes": ["The gradients are for atoms at rest. Vzz is the tensor's principal value of largest size. A coupling is the size of eQVzz/h, for the isotope's tabulated quadrupole moment Q (Stone, IAEA, INDC(NDS)-0833, 2021). A site's number counts its element's sites in the structure's order.", "The gradients are those of the magnetic state, whose order, uneven filling of the orbitals or slight distortion can give a site a gradient or an asymmetry that the structure's symmetry forbids. Where it makes a site's atoms differ, the largest is given. An NQR line leaves out the hyperfine field of that order, which would split it.", "The remaining notes are on the crystal's structure and ground state.", "r²SCAN+U+rVV10 can choose the wrong magnetic order, or give one to a crystal that really has none."], "caution": "Some of these results are doubtful; see the notes after them.", "values": {"sites": {"Sr": {"Vzz_1e21_V_per_m2": -2.01, "asymmetry": 0.0, "isotope": "87Sr", "quadrupole_coupling_size_MHz": 14.8, "highest_NQR_line_MHz": 2.47}, "Fe": {"Vzz_1e21_V_per_m2": -3.14, "asymmetry": 0.44}, "Cl1": {"Vzz_1e21_V_per_m2": 9.79, "asymmetry": 0.34, "Vzz_axis": "towards a neighbouring Fe", "isotope": "35Cl", "quadrupole_coupling_size_MHz": 19.3, "highest_NQR_line_MHz": 9.85}, "Cl2": {"Vzz_1e21_V_per_m2": 11.5, "asymmetry": 0.28, "Vzz_axis": "at right angles to c (towards a neighbouring Fe)", "isotope": "35Cl", "quadrupole_coupling_size_MHz": 22.8, "highest_NQR_line_MHz": 11.5}, "Cl3": {"Vzz_1e21_V_per_m2": 10.4, "asymmetry": 0.25, "Vzz_axis": "towards a neighbouring Fe", "isotope": "35Cl", "quadrupole_coupling_size_MHz": 20.6, "highest_NQR_line_MHz": 10.4}, "Cl4": {"Vzz_1e21_V_per_m2": 9.22, "asymmetry": 0.4, "Vzz_axis": "towards a neighbouring Fe", "isotope": "35Cl", "quadrupole_coupling_size_MHz": 18.2, "highest_NQR_line_MHz": 9.35}}}, "structure": {"cell": {"a": 10.383, "c": 32.782}, "sites": [["Sr", "6a", 0, 0, 0], ["Fe", "18b", 0.0163, 0.3703, 0.2786], ["Cl", "18b", 0.0166, 0.4861, 0.3349], ["Cl", "18b", 0.0804, 0.5502, 0.9524], ["Cl", "18b", 0.0928, 0.5358, 0.2287], ["Cl", "18b", 0.1031, 0.5561, 0.5999]], "relaxed_in": "r²SCAN+U+rVV10 (U = 2.5 eV on Fe)", "starting_structure": "a calculated one from the Alexandria database"}, "ground_state": {"method": "r²SCAN+U+rVV10", "program": "dft", "energy_above_hull_meV_per_atom": 121, "magnetic_order": "ferromagnetic", "kind_of_order_is_decided_in_this_method": false}, "notes_on_the_results": {"notes": ["By Löwdin's projections, Cl1's p orbital along the axis of Vzz holds 1.72 electrons, and the two across it 1.87 each on average; Cl2's p orbital along the axis of Vzz holds 1.68 electrons, and the two across it 1.87 each on average; Cl3's p orbital along the axis of Vzz holds 1.72 electrons, and the two across it 1.88 each on average. These counts move charge from anions to cations, so they compare only between sites with like neighbours, and to about 0.03 electron. In our tests an imbalance of under 0.2 electron followed the gradient poorly.", "At Sr and Fe, a coarser mesh of k-points may change the gradient by up to a quarter, or by 0.04 × 10²¹ V/m² where it is small.", "The remaining notes are on the crystal's structure and ground state.", "The magnetic order is undecided, since the lowest states are too close to rank with confidence.", "The electrons with a U may settle in several states, and this is the lowest that a search found in this cell.", "The ground state's Fermi level lies about 0.1 eV below a gap of about 2.4 eV, with 2 holes between them for every 32 atoms.", "The crystal comes out as a metal with its U, which suits insulators: a U favours moments, and an order of charges or orbitals that would open a gap can be missed."]}, "run_times": {"this_property": ["r²SCAN+U+rVV10 single point with electric field gradients, 2 runs (32 atoms, spin-polarised): 73 s (4×4×4 k-mesh) and 96 s (100 k-points) on 16 vCPUs (AMD EPYC).", "r²SCAN+U+rVV10 single point (32 atoms, 100 k-points, spin-polarised): 4.8 min on 16 vCPUs (Intel Xeon).", "Together these used 2.0 vCPU-hours."]}}